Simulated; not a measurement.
{"formula": "Ag2CuCoF6", "space_group": "P2_1/c", "property": "refractive index and optical absorption", "method": {"name": "r²SCAN+U by independent particles, moved to HSE06's gap, without excitons, local fields, phonons or spin–orbit coupling", "program": "dft", "known_error": "We have no test on magnets, and in our tests on 54 other crystals with direct gaps over 1.2 eV, it missed the refractive index measured below the gap by 3% on average."}, "notes": ["HSE06 can hold up moments and open a false gap in a compound that is really a metal, as many with one d electron or a mixed valence are.", "The onsets share the error of HSE06's gap. In our tests on 44 magnetic insulators of 3d metals, HSE06 missed the measured gap, mostly an edge of absorption, by 0.7 eV on average, and was usually too wide.", "The remaining notes are on the crystal's structure and ground state.", "r²SCAN+U can choose the wrong magnetic order, or give one to a crystal that really has none."], "caution": "Some of these results are doubtful; see the notes after them.", "values": {"refractive_index_at_long_wavelengths": 1.67, "electronic_permittivity": 2.78, "refractive_index_at_589_nm": 1.7, "refractive_index_at_589_nm_by_polarisation": {"along b": 1.68, "at 17° from a": 1.68, "at 19° from c": 1.73}, "birefringence_at_long_wavelengths": 0.041, "birefringence_at_589_nm": 0.046, "abbe_number": 31, "onset_of_direct_absorption_at_1_per_μm_eV": 3.41, "onset_above_band_gap_eV": 0.39, "onset_of_direct_absorption_at_10_per_μm_eV": 3.93, "direct_absorption_at_589_nm_per_μm": 0, "efficiency_of_an_ideal_solar_cell_0.5_μm_thick_by_direct_absorption_percent": 1.7}, "structure": {"cell": {"a": 5.668, "b": 5.71, "c": 9.491, "beta": 126.08}, "sites": [["Ag", "4e", 0.2599, 0.036, 0.7512], ["Cu", "2a", 0, 0, 0], ["Co", "2d", 0.5, 0, 0.5], ["F", "4e", 0.1586, 0.0169, 0.2391], ["F", "4e", 0.2661, 0.7063, 0.0463], ["F", "4e", 0.3253, 0.2158, 0.0374]], "relaxed_in": "r²SCAN+U (U = 2.3 eV on Co)", "starting_structure": "a calculated one from the Alexandria database"}, "ground_state": {"method": "r²SCAN+U", "program": "dft", "energy_above_hull_meV_per_atom": 15, "magnetic_order": "ferrimagnetic"}, "notes_on_the_results": {"notes": ["Every transition is moved up by 2.61 eV, which makes the least direct gap 3.16 eV, as in HSE06. The band gap in HSE06 is 3.02 eV, and without a phonon or the flip of a spin nothing is absorbed between the two.", "The transition across r²SCAN+U's least direct gap, at Γ, is forbidden or nearly so: its Kane energy 2|p|²/m is under 0.01 eV. No transition at that point up to 3.0 eV higher has a mean Kane energy of 1 eV.", "Some polarisation reaches 1 per μm at 3.27 eV, and at 3.67 eV all of them do, a spread of 0.40 eV. The first polarisation lies along b and the last at 57° from c, 90° apart.", "Up to 10 eV, the mean ε₂, smoothed by 0.1 eV, has 5 peaks, of which the lowest in energy and the most prominent are 0.54 at 3.9 eV, 1.6 at 5.5 eV, 1.3 at 8.2 eV and 1.5 at 9.2 eV.", "Sunlight (AM1.5G) offers 1.7 mA/cm² above the band gap of 3.02 eV, of which a film 500 nm thick on a mirror, with no reflection at its front, absorbs 0.7 by direct transitions. With only the radiative loss of a perfect absorber with that gap, a film's efficiency would be 1.7%. That is as uncertain as the absorption near the edge.", "The shift exceeds the gap that it corrects, so the strength of the absorption near the edge is uncertain. Where that absorption is strong, the index is uncertain too, even at long wavelengths. In a magnet one shift for all transitions is crude, and those within an ion's own shell, which colour many such crystals, are missing.", "The remaining notes are on the crystal's structure and ground state.", "The crystal has moments on Cu, which has no U, and in our tests on such compounds the gap in r²SCAN+U was typically a third of HSE06's."]}, "run_times": {"this_property": ["HSE06 single point with band energies (20 atoms, 36 k-points, bands at 6 k-points, spin-polarised): 1.7 min on 16 vCPUs (AMD EPYC).", "r²SCAN+U single point with independent-particle optics (20 atoms, 150 k-points, 75-point k-mesh for the optics, 184 bands, k·p interpolation between the k-points, spin-polarised): 54 s on 16 vCPUs (AMD EPYC).", "r²SCAN+U single point with independent-particle optics (20 atoms, 150 k-points, 1 k-point for the optics, 36 empty bands, spin-polarised): 92 s on 16 vCPUs (AMD EPYC).", "Together these used 66 vCPU-minutes."]}}